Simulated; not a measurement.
{"formula": "Na2Te2O7", "space_group": "Imma", "property": "spin–orbit splittings at the band edges", "method": {"name": "r²SCAN with spin–orbit coupling", "program": "dft", "known_error": "In our tests on 11 semiconductors with no atom heavier than tellurium, r²SCAN's split-off energies were typically 5% under the measured ones (in Carrier and Wei, arXiv:cond-mat/0403409), while its gaps are usually too narrow, and its spin splittings have had only one test against measurement (Sakano et al., arXiv:1205.3005)."}, "notes": ["The bands, and so the gap, were made self-consistent with spin–orbit coupling, with no atom moved.", "The crystal has an inversion, which with time reversal keeps every level twofold, so no band's spins are split.", "Coordinates of k are in the reciprocal axes of the conventional cell.", "The remaining notes are on the crystal's structure and ground state.", "The gap in r²SCAN is typically 20 to 30% too narrow, by our tests."], "structure": {"cell": {"a": 7.251, "b": 10.124, "c": 7.46}, "sites": [["Na", "4a", 0, 0, 0], ["Na", "4c", 0.25, 0.25, 0.25], ["Te", "4b", 0, 0, 0.5], ["Te", "4d", 0.25, 0.25, 0.75], ["O", "4e", 0, 0.25, 0.8406], ["O", "8h", 0, 0.0815, 0.2816], ["O", "16j", 0.2069, 0.1208, 0.5689]], "relaxed_in": "r²SCAN", "starting_structure": "a calculated one from the Materials Project"}, "values": {"r²SCAN_gap_without_the_coupling_eV": 1.61, "r²SCAN_gap_with_the_coupling_eV": 1.62, "valence_top_at": "zone-boundary point k = (0.5, 0, 0.5)", "conduction_bottom_at": "Γ", "valence_spin_splitting_meV": 0, "valence_spin_splitting_coefficient_α_eV_Å": 0, "conduction_spin_splitting_meV": 0, "conduction_spin_splitting_coefficient_α_eV_Å": 0}, "ground_state": {"method": "r²SCAN", "program": "dft", "energy_above_hull_meV_per_atom": 0, "magnetic_order": "none"}, "notes_on_the_results": {"notes": ["Without the coupling, neither edge is a threefold level that lies clear of the other bands, so no split-off energy is given."]}, "run_times": {"this_property": ["r²SCAN+SOC single point with band energies (22 atoms, 45 k-points, with a search for the band edges over many further k-points): 16 s on 16 vCPUs (AMD EPYC)."]}}